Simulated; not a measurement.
{"formula": "ScGa(BO3)2", "space_group": "R-3", "property": "Seebeck coefficient against doping and temperature", "of": {"carriers": "electrons"}, "method": {"name": "Boltzmann equation at a constant relaxation time, on r²SCAN's bands with spin–orbit coupling", "program": "The DFT code and BoltzTraP2 26.3.1", "known_error": "In our only tests with gaps over 1 eV in r²SCAN, on three oxides and TiCoSb, whose gaps reach 2.2 eV, it fell short of all 14 measured coefficients, typically by a third."}, "notes": ["BoltzTraP2 interpolated the bands from 257 k-points that symmetry leaves distinct, and misses further points near the edges by about 1 meV.", "Each mass is that of one parabolic band with as many electrons and the same conductivity or Seebeck coefficient.", "The values without an axis are for grains of all orientations side by side.", "While one sign of carrier conducts, the coefficient depends on how the relaxation time changes with energy, and not on its length. The second set of values has scattering in proportion to the density of states, which in doped crystals missed measurements by more, nearly always falling short, and sometimes had the wrong sign.", "Doping only moves the Fermi level in the static crystal's bands, which is crude at 10²¹ per cm³. Phonon drag and polarons are left out, and whether the crystal can be so doped or so heated isn't calculated.", "The remaining notes are on the crystal's structure and ground state.", "The gap in r²SCAN is typically 20 to 30% too narrow, by our tests."], "caution": "Some of these results are doubtful; see the notes after them.", "values": {"net_doping_per_cm3": [1e+18, 1e+19, 1e+20, 1e+21], "seebeck_coefficient_microvolt_per_K": {"300 K": [-756, -558, -363, -191], "600 K": [-862, -664, -466, -271], "900 K": [-895, -697, -498, -301]}, "seebeck_coefficient_with_scattering_by_density_of_states_microvolt_per_K": {"300 K": [-653, -455, -260, -86], "600 K": [-781, -583, -386, -197], "900 K": [-843, -645, -447, -253]}, "seebeck_coefficient_by_axis_microvolt_per_K": {"a": {"300 K": [-763, -565, -370, -198], "600 K": [-864, -665, -467, -272], "900 K": [-894, -696, -498, -300]}, "c": {"300 K": [-719, -521, -326, -152], "600 K": [-851, -653, -455, -266], "900 K": [-901, -702, -504, -308]}}, "conductivity_over_relaxation_time_1e18_per_ohm_m_s": {"300 K": [0.0072, 0.072, 0.7, 5.8], "600 K": [0.0044, 0.044, 0.43, 4.1], "900 K": [0.0034, 0.034, 0.34, 3.3]}, "conductivity_over_relaxation_time_by_axis_1e18_per_ohm_m_s": {"a": {"300 K": [0.009, 0.09, 0.88, 7.5], "600 K": [0.0057, 0.057, 0.56, 5.4], "900 K": [0.0044, 0.044, 0.44, 4.3]}, "c": {"300 K": [0.0036, 0.036, 0.35, 2.5], "600 K": [0.0018, 0.017, 0.17, 1.6], "900 K": [0.0014, 0.014, 0.14, 1.3]}}, "fermi_level_above_the_conduction_band_bottom_eV": {"300 K": [-0.16, -0.1, -0.04, 0.03], "600 K": [-0.4, -0.28, -0.16, -0.04], "900 K": [-0.65, -0.48, -0.3, -0.11]}, "conductivity_mass_in_electron_masses": {"300 K": [3.9, 3.9, 4.0, 4.8], "600 K": [6.5, 6.5, 6.5, 6.8], "900 K": [8.2, 8.2, 8.3, 8.5]}, "seebeck_mass_in_electron_masses": {"300 K": [7.6, 7.7, 7.8, 8.9], "600 K": [8.7, 8.7, 8.7, 8.7], "900 K": [7.5, 7.5, 7.5, 7.4]}, "highest_power_factor_over_relaxation_time_1e10_W_per_m_K2_s": {"300 K": 21, "600 K": 30, "900 K": 30}, "doping_at_that_power_factor_per_cm3": {"300 K": 1e+21, "600 K": 1e+21, "900 K": 1e+21}, "seebeck_coefficient_at_that_power_factor_microvolt_per_K": {"300 K": -191, "600 K": -271, "900 K": -301}, "gap_of_these_bands_eV": 5.04}, "structure": {"cell": {"a": 4.659, "c": 14.808}, "sites": [["Sc", "3a", 0, 0, 0], ["Ga", "3b", 0, 0, 0.5], ["B", "6c", 0, 0, 0.2442], ["O", "18f", 0.0129, 0.3018, 0.2461]], "relaxed_in": "r²SCAN", "starting_structure": "a calculated one, made by putting other elements into a structure from the Materials Project or the Crystallography Open Database and relaxing it with the learned potential PET-OMat"}, "ground_state": {"method": "r²SCAN", "program": "dft", "energy_above_hull_meV_per_atom": 0, "magnetic_order": "none"}, "notes_on_the_results": {"notes": ["The bands have a gap of 5.04 eV, against a gap of 5.04 eV without spin–orbit coupling.", "Within 0.3 eV of their bottom, the conduction bands have minima at the zone-boundary point k = (0, 0.5, 1) (3 valleys) and at a point near k = (0.52, −0.41, 0.77) (6 valleys, 0.11 eV higher). Here k is in the reciprocal axes of the conventional cell. Valleys with a barrier of under 15 meV between them count as one.", "The highest power factor is sought among the dopings of 10¹⁷ to 10²¹ per cm³ that give the coefficient the carriers' own sign, and leave the Fermi level within 0.5 eV of the gap. At 300, 600 and 900 K it is still rising at one of those limits."]}, "run_times": {"this_property": ["r²SCAN+SOC single point with band energies, 2 runs (10 atoms, 100 k-points): 10 s (bands at 78 k-points) and 15 s (bands at 219 k-points) on 16 vCPUs (AMD EPYC).", "BoltzTraP2, band interpolation and Boltzmann transport (10 atoms, 10 bands, 257 irreducible k-points): 7 s on 4 vCPUs (Intel Xeon).", "BoltzTraP2, band interpolation and search for valleys (10 atoms, 10 bands, 257 irreducible k-points): 3 s on 4 vCPUs (Intel Xeon).", "Together these used 7.3 vCPU-minutes."]}}